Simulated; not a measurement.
{"formula": "Mn2PtSe6", "space_group": "C2/m", "property": "Bader charges", "method": {"name": "r²SCAN+rVV10, with Bader's analysis of the density", "program": "our DFT code", "known_error": "In our tests on over 100 crystals, our DFT code's and VASP's mean charges of an element differed by 0.01 e in the median, and by about 0.3 e at most, in perchlorates, where our DFT code's match a calculation with all the electrons."}, "notes": ["Sites are numbered by element in the order of the structure's list, and are given only where an element's atoms differ by 0.05 e or more.", "A Bader charge is not an oxidation state: in a salt it's usually smaller, and in an alloy it also counts how the atoms share the space.", "Our own script averages the atoms' charges, and gives any maximum of the density on a bond between two like atoms of a non-metal or metalloid to those atoms.", "The values leave out spin–orbit coupling.", "The remaining notes are on the crystal's structure and ground state.", "The ground state's band edges weren't searched for again with spin–orbit coupling, so its gap with that may be too wide. The ground state's two gaps alone don't show whether spin–orbit coupling has inverted the bands.", "r²SCAN+rVV10 can choose the wrong magnetic order, or give one to a crystal that really has none."], "caution": "The crystal's structure or ground state is in some doubt; see the notes after the results.", "values": {"mean_charges_e": {"Mn": 1.16, "Pt": 0.19, "Se": -0.42}, "charges_of_unlike_sites_e": {"Se1": -0.41, "Se2": -0.6, "Se3": -0.24}, "mean_basin_volumes_Å3": {"Mn": 10.2, "Pt": 17.2, "Se": 26.8}}, "structure": {"cell": {"a": 15.77, "b": 3.601, "c": 7.211, "beta": 104.14}, "sites": [["Mn", "4i", 0.3316, 0, 0.6649], ["Pt", "2a", 0, 0, 0], ["Se", "4i", 0.1641, 0, 0.0948], ["Se", "4i", 0.1696, 0, 0.5735], ["Se", "4i", 0.4939, 0, 0.7567]], "relaxed_in": "r²SCAN+rVV10", "starting_structure": "a calculated one from the Alexandria database"}, "ground_state": {"method": "r²SCAN+rVV10", "program": "our DFT code", "energy_above_hull_meV_per_atom": 21, "magnetic_order": "antiferromagnetic"}, "notes_on_the_results": {"notes": ["The remaining notes are on the crystal's structure and ground state.", "Calculated moments can open a gap as narrow as this crystal's in one that is really a metal, as r²SCAN's do in TaSe₂, though a real gap may also be wider."]}, "run_times": {"this_property": ["Our DFT code, r²SCAN+rVV10 single point with Bader charges (18 atoms, 300 k-points, spin-polarised): 81 s on 16 vCPUs (AMD EPYC)."]}}